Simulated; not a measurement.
{"formula": "La2MgTiO6", "space_group": "P2_1/c", "property": "relaxed structure and formation energy", "method": {"name": "r²SCAN", "program": "dft", "known_error": "On oxides and halides in our tests, it missed measured formation enthalpies by 0.07 eV per atom and volumes by 1% on average. Its competing phases and elements may have used one too. Put on one zero, their energies agreed within 0.13 meV per atom in nine of ten, but about one magnetic run in fifty ended in another state."}, "notes": ["A learned potential took the relaxation's first steps, and DFT finished it. No distortion of lower symmetry was looked for, except any that an order of spins or orbitals brings, so the crystal may be unstable against one.", "The hull is built from a list of measured and predicted phases of these elements, in the same method. Most of those were relaxed by a learned potential and then loosely by DFT, which in a few left the potential's cell as it was.", "In our tests the cohesive energies of 22 transition metals missed by 0.4 eV per atom on average, and a compound carries its elements' errors in proportion.", "A label such as O1 counts that element's sites, in the structure's order.", "In a wide-gap oxide of Ti, V, Nb, Ta, Mo or W, the gap in r²SCAN is typically 0 to 15% below the measured edge of absorption, by our tests."], "structure": {"cell": {"a": 5.559, "b": 5.587, "c": 9.624, "beta": 125.19}, "sites": [["La", "4e", 0.2562, 0.032, 0.7495], ["Mg", "2a", 0, 0, 0], ["Ti", "2d", 0.5, 0, 0.5], ["O", "4e", 0.1795, 0.0172, 0.257], ["O", "4e", 0.2635, 0.7087, 0.0404], ["O", "4e", 0.3341, 0.2212, 0.0421]], "relaxed_in": "r²SCAN", "before_relaxation": {"source": "a measured one from the Crystallography Open Database", "space_group": "P2_1/c", "cell": {"a": 5.547, "b": 5.562, "c": 9.603, "beta": 125.24}, "sites": [["La", "4e", 0.2562, 0.0296, 0.7504], ["Mg", "2a", 0, 0, 0], ["Ti", "2d", 0.5, 0, 0.5], ["O", "4e", 0.1819, 0.0136, 0.2556], ["O", "4e", 0.2623, 0.7013, 0.0328], ["O", "4e", 0.3345, 0.2379, 0.0552]]}}, "values": {"formation_energy_eV_per_atom": -3.567, "energy_above_hull_meV_per_atom": 0, "cohesive_energy_eV_per_atom": 6.7, "band_gap_eV": 3.68, "gap_is_direct": true, "least_direct_gap_eV": 3.68, "density_g_per_cm3": 6.06, "volume_Å3_per_atom": 12.21, "magnetic_order": "none", "dimensions_of_bonding": 3, "is_polar": false, "nearest_neighbours_Å": {"Ti–O": 1.96, "Mg–O": 2.07, "La–O": 2.4}, "neighbours": {"La": "10 O at 2.40 to 3.19 Å [2 more O at 3.31 to 3.32 Å]", "Mg": "6 O at 2.07 Å [MgO₆ octahedron]", "Ti": "6 O (4 at 1.96 and 2 at 1.97 Å) [TiO₆ octahedron]", "O1": "1 Ti at 1.96 Å, 1 Mg at 2.07 Å and 4 La (2 at 2.40 to 2.56 and 2 at 3.10 to 3.19 Å)", "O2": "1 Ti at 1.96 Å, 1 Mg at 2.07 Å and 3 La (1 at 2.44, 1 at 2.66 and 1 at 2.80 Å)", "O3": "1 Ti at 1.97 Å, 1 Mg at 2.07 Å and 3 La (1 at 2.44, 1 at 2.66 and 1 at 2.80 Å)"}, "shortest_distances_of_other_pairs_Å": {"La–Mg": 3.27, "La–Ti": 3.27, "La–La": 3.89, "Mg–Ti": 3.93}, "lowest_mixture_of_other_formulas": [{"formula": "La2TiO5", "space_group": "Pnma", "share_of_atoms": 0.8, "formation_energy_eV_per_atom": -3.678, "structure_is_from": "the Materials Project"}, {"formula": "MgO", "space_group": "Fm-3m", "share_of_atoms": 0.2, "formation_energy_eV_per_atom": -2.973, "structure_is_from": "the Materials Project"}], "energy_above_that_mixture_meV_per_atom": -29}, "measured": ["Measured at an unlisted temperature: a = 5.547 Å, b = 5.562 Å, c = 9.603 Å and β = 125.24° (Lee et al., Journal of Materials Science. Letters 19, 131, 2000; COD 1521493). The relaxed volume is 0.9% larger. In the measured cell, the relaxed fractional coordinates put every atom within 0.16 Å of its measured place.", "The measured static permittivity is 28.4, by microwave dielectric resonance, on a polycrystal of 97.2% density (Babu et al., Journal of Applied Physics, 2007).", "Measured: volume 12.10 Å³/atom (diffraction)."], "notes_on_the_results": {"notes": ["Through its 10 O, La shares faces with 2 La, 2 Mg and 2 Ti, edges with 4 La, 2 Mg and 2 Ti, and corners with 8 La. Through its 6 O, Mg shares faces with 4 La, edges with 4 La, and corners with 6 Ti. Through its 6 O, Ti shares faces with 4 La, edges with 4 La, and corners with 6 Mg.", "The formation energy is relative to double hcp La, hcp Mg, ω-Ti (lower in r²SCAN than its usual form) and O₂ molecules.", "Another structure of this formula, one from the Materials Project in space group R-3, lies 6 meV per atom above the crystal.", "The relaxed crystal is itself among the listed phases, one from the Materials Project, and the Materials Project or the COD lists a sample in its space group.", "No moments survive from a start with parallel spins.", "The band gap is direct, at Γ."]}, "run_times": {"relaxation_and_ground_state": ["r²SCAN single point, 2 runs (20 atoms): 11 s (36 k-points, spin-polarised) and 20 s (150 k-points) on 4 vCPUs.", "r²SCAN relaxation (20 atoms, 36 k-points, 5 steps): 23 s on 4 vCPUs (Intel Xeon Platinum 8488C).", "r²SCAN single point with band energies (20 atoms, 36 k-points, bands at 91 k-points): 7 s on 16 vCPUs (AMD EPYC).", "r²SCAN single point with band energies (20 atoms, 36 k-points, bands at 15 k-points): 12 s on 4 vCPUs (AMD EPYC).", "Together these used 6.3 vCPU-minutes."]}}